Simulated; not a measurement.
{"formula": "In5SnSb3Te", "space_group": "P1", "property": "relaxed structure and formation energy", "method": {"name": "r²SCAN+rVV10", "program": "dft", "known_error": "On compounds with a large volume per atom in our tests, it missed measured formation enthalpies by 0.06 eV per atom and volumes by 1.7% on average."}, "notes": ["A learned potential took the relaxation's first steps, and DFT finished it. No distortion of lower symmetry was looked for, except any that an order of spins or orbitals brings, so the crystal may be unstable against one.", "The values with spin–orbit coupling rest on a further run, with no atom moved. All the others leave it out.", "The hull is built from a list of measured and predicted phases of these elements, in the same method. Most of those were relaxed by a learned potential and then loosely by DFT, which in a few left the potential's cell as it was.", "A label such as In1 counts that element's sites, in the structure's order.", "Our list of phases has no other structure of this formula, so none was compared.", "The relaxed crystal is itself among the listed phases, one from the Materials Project.", "Without spin–orbit coupling, a narrow gap in r²SCAN+rVV10 of a compound of Sb, Te, Hg or Tl can be too wide as well as too narrow."], "caution": "Some of these results are doubtful; see the notes after them.", "values": {"formation_energy_eV_per_atom": -0.198, "energy_above_hull_meV_per_atom": 10, "cohesive_energy_eV_per_atom": 2.96, "band_gap_eV": 0.08, "gap_is_direct": true, "least_direct_gap_eV": 0.08, "density_g_per_cm3": 5.6, "volume_Å3_per_atom": 35.15, "magnetic_order": "none", "formation_energy_with_spin_orbit_eV_per_atom": -0.199, "band_gap_with_spin_orbit_eV": 0.0, "dimensions_of_bonding": 3, "is_polar": true, "nearest_neighbours_Å": {"In–Sn": 2.77, "In–Sb": 2.82, "In–Te": 2.92}, "neighbours": {"In1, In2 and In4": "1 Sn at 2.77 to 2.78 Å, 2 Sb at 2.83 Å and 1 Te at 2.94 Å", "In3": "1 Sn at 2.78 Å and 3 Sb (1 at 2.83 and 2 at 2.84 Å)", "In5": "3 Sb at 2.82 Å and 1 Te at 2.92 Å", "Sn": "4 In (2 at 2.77 and 2 at 2.78 Å) [tetrahedron]", "Sb1, Sb2 and Sb3": "4 In at 2.82 to 2.84 Å [tetrahedron, angles 106 to 113°]", "Te": "4 In (1 at 2.92 and 3 at 2.94 Å) [TeIn₄ tetrahedron]"}, "lowest_mixture_of_other_formulas": [{"formula": "InSb", "space_group": "F-43m", "share_of_atoms": 0.6, "formation_energy_eV_per_atom": -0.201, "structure_is_from": "the Materials Project"}, {"formula": "In4Te3", "space_group": "Pnnm", "share_of_atoms": 0.233, "formation_energy_eV_per_atom": -0.377, "structure_is_from": "the Materials Project"}, {"formula": "Sn", "share_of_atoms": 0.1}, {"formula": "In", "share_of_atoms": 0.067}], "energy_above_that_mixture_meV_per_atom": 10}, "structure": {"cell": {"a": 6.549, "b": 8.034, "c": 8.018, "alpha": 80.25, "beta": 65.87, "gamma": 65.92}, "sites": [["In", "1a", 0, 0, 0], ["In", "1a", 0.1793, 0.4049, 0.201], ["In", "1a", 0.3926, 0.8074, 0.385], ["In", "1a", 0.602, 0.1951, 0.5753], ["In", "1a", 0.7985, 0.6152, 0.7836], ["Sn", "1a", 0.0499, 0.1037, 0.2897], ["Sb", "1a", 0.2497, 0.5044, 0.49], ["Sb", "1a", 0.4368, 0.9037, 0.6896], ["Sb", "1a", 0.8453, 0.704, 0.0877], ["Te", "1a", 0.642, 0.3072, 0.8876]], "relaxed_in": "r²SCAN+rVV10", "before_relaxation": {"source": "a calculated one from the Materials Project", "space_group": "P1", "cell": {"a": 6.681, "b": 8.162, "c": 8.175, "alpha": 80.24, "beta": 65.91, "gamma": 65.85}, "sites": [["In", "1a", 0, 0, 0], ["In", "1a", 0.1776, 0.4057, 0.2022], ["In", "1a", 0.3881, 0.8106, 0.3901], ["In", "1a", 0.5964, 0.2013, 0.5793], ["In", "1a", 0.7951, 0.6162, 0.7882], ["Sn", "1a", 0.0433, 0.1053, 0.2926], ["Sb", "1a", 0.2432, 0.5082, 0.4921], ["Sb", "1a", 0.4359, 0.9064, 0.6915], ["Sb", "1a", 0.8391, 0.7064, 0.0926], ["Te", "1a", 0.6389, 0.3087, 0.8911]]}}, "notes_on_the_results": {"notes": ["With a gap as narrow as this crystal's, r²SCAN+rVV10 can put the wrong valley lowest, as it does in Ge.", "The formation energy is relative to fcc In, grey Sn, rhombohedral Sb and trigonal Te.", "No moments survive from a start with parallel spins.", "The band gap is direct, at Γ.", "With spin–orbit coupling any gap is at most 0.03 eV."]}, "run_times": {"relaxation_and_ground_state": ["r²SCAN+rVV10 single point, 4 runs (10 atoms): from 14 s (120 k-points, light settings) to 58 s (36 k-points, spin-polarised) on 16 vCPUs (AMD EPYC), summing to 2.2 min.", "r²SCAN+rVV10 relaxation, 2 runs (10 atoms): 58 s (288 k-points, 2 steps) and 3.5 min (144 k-points, 6 steps) on 16 vCPUs.", "r²SCAN+rVV10 single point with band energies, 3 runs (10 atoms, 150 k-points): from 19 s (bands at 7 k-points) to 75 s (bands at 324 k-points) on 16 vCPUs, summing to 1.9 min.", "r²SCAN+rVV10+SOC single point with band energies (10 atoms, 80 k-points, bands at 11 k-points): 82 s on 16 vCPUs (AMD EPYC).", "Together these used 2.7 vCPU-hours."]}}